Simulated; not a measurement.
{"material": "amorphous SiO₂/largely crystalline HfO₂ with an oxide layer of 50% Ce and 50% Y", "family": "dipole layers between amorphous silica and largely crystalline hafnia", "design": {"dopant": "Y", "codopant": "Ce", "share": 50}, "added_cations_1e14_per_cm2": {"Ce": 3.63, "Y": 3.63}, "method": "Learned potentials made this structure. NEP89 quenched the two films, and PET-MAD relaxed them, and then, with every mass set to 25 u, melted the middle of the stack at 5000 K, held it at 3200 K for 4.5 ps, cooled it to 1400 K in 9 ps and then to 100 K, and relaxed it. r²SCAN at 500 eV (PAW, Γ point, dipole correction) then relaxed it for up to 12 steps, towards 0.12 eV/Å. Atoms tagged 0 stayed where the potentials put them, and those tagged 2 moved as one body. The undoped stacks' and crystalline oxides' values were calculated beforehand in the DFT code, with the same PAW files. A threshold shift is the vacuum step of a blank, which is the same stack with a layer of HfO₂, less this stack's.", "check_against_measurements": "This method missed its check: for six elements, differences between mean shifts were 0.32 V off, where 0.25 was allowed and predicting no change gives 0.44. That supports a large change's direction, and not its size. The other quantities are unchecked. No measured shift was compared for Ce. Measured with Y alone, in other stacks: −0.14 V for 0.1 nm of its oxide, and −0.22 V for 0.7 nm (Zheng et al., IEEE Transactions on Electron Devices, 2022).", "limits": "There is no silicon channel, gate metal or fixed charge, and the layer was put at the interface by hand. The potentials have no explicit long-range electrostatics. PET-MAD's energies favour large dipoles more than r²SCAN's do, so it probably exaggerates differences between layers. The slab's free faces can set its gap. The melt's height is fixed by an assumed volume for each oxide, which the added thickness mostly repeats.", "note": "This is one small glass. Its step scatters from glass to glass by 0.6 to 1.2 V, depending on the layer, so only the mean of many is a prediction. A state's shares are as the DFT code divides it among the atoms, and another division would give other shares.", "zero_of_the_shifts": "The blank only adds HfO₂ to HfO₂, which should shift nothing, yet its vacuum step lies 0.26 ± 0.05 V from that of the stack with no layer, for an unknown cause. So the zero of these shifts is unsure by about that much, and those from the blank were mostly more negative than the measured ones.", "threshold_shift_of_all_cells_V": {"mean": -0.413, "standard_error": 0.062, "cells": 125, "mean_from_the_stack_with_no_layer": -0.145}, "r2SCAN": {"vacuum_step_hafnia_less_silica_eV": -1.132, "slab_gap_eV": 1.336, "highest_filled_state_shares": {"O": 0.95, "Si": 0.0, "Hf": 0.05, "Ce": 0.0, "Y": 0.0}, "lowest_empty_state_shares": {"O": 0.04, "Si": 0.0, "Hf": 0.0, "Ce": 0.96, "Y": 0.0}, "threshold_shift_V": 0.105, "largest_force_left_eV_per_angstrom": 0.34, "dopants": {"Ce": {"effective_coordination_number": 4.88, "oxygen_bond_angstrom": 2.238, "share_of_its_oxygens_on_Si": 0.42, "share_of_its_oxygens_on_Hf": 0.74}, "Y": {"effective_coordination_number": 5.47, "oxygen_bond_angstrom": 2.254, "share_of_its_oxygens_on_Si": 0.44, "share_of_its_oxygens_on_Hf": 0.67}}, "Si_O_Si_bridges": 39, "oxygens_on_one_Si": 18, "O_O_bonds": 0}, "structure_from_the_learned_potentials": {"cell_angstrom": [10.5, 10.5, 29.0], "elements": "O Si O Si O O O O O O Si O Si O O O O Si O Si O O O Si O O Si O O O O Si Si Si O O Si O Si O O O O O O O Si Si Si O Si O Si Si O Si O O O O Si O Si Si O O O O O O Si O O Hf O O O O O O O Hf O O Hf O O Hf Hf Hf Hf O O O O O Hf O O O O O Hf O Hf Hf Hf O Hf O Hf Hf O O O Hf O Hf Hf O O O O Hf O O O O O O Hf O O Hf O O Hf O O Hf Hf O O O O O O Ce O O Ce O O O O Y Ce Y O O Y O Y O O Ce", "tags": "1000110001011011010110111001100111110001110011100010011110000100000001001121121222111222111222112121122121211221121121122122122221122211211222111111111111111111111111", "positions_angstrom": [[1.577, 3.723, 9.672], [8.499, 0.38, 6.296], [6.005, 5.307, 7.888], [9.253, 5.872, 6.831], [8.462, 3.429, 11.998], [6.222, 4.803, 12.148], [2.183, 1.842, 8.077], [8.112, 10.235, 7.739], [0.698, 2.908, 6.156], [6.817, 1.026, 9.619], [9.8, 2.844, 7.003], [8.457, 8.217, 10.38], [1.053, 2.24, 9.168], [5.594, 0.103, 7.27], [2.968, 3.24, 11.832], [9.707, 1.105, 12.368], [1.512, 9.627, 7.745], [6.069, 0.052, 10.729], [10.091, 1.973, 8.34], [9.135, 6.891, 9.744], [4.299, 3.847, 9.498], [7.318, 10.379, 5.284], [6.912, 3.766, 9.83], [3.009, 4.103, 10.449], [4.798, 0.722, 11.352], [7.854, 5.862, 5.999], [1.434, 7.113, 5.982], [4.816, 10.226, 14.309], [2.468, 8.332, 9.776], [1.994, 0.681, 5.716], [9.397, 4.352, 7.37], [1.206, 8.014, 10.803], [0.523, 6.616, 16.469], [0.574, 0.443, 11.734], [1.666, 0.262, 12.915], [5.967, 9.342, 9.552], [5.011, 2.874, 6.081], [5.503, 6.865, 5.781], [4.252, 7.87, 5.789], [7.069, 9.959, 11.899], [10.081, 10.008, 14.895], [1.051, 1.293, 10.459], [9.069, 6.907, 8.094], [4.816, 9.271, 5.073], [0.372, 9.395, 11.222], [5.31, 7.609, 14.972], [7.517, 4.452, 11.171], [2.5, 8.381, 8.137], [2.096, 2.129, 6.472], [8.59, 2.023, 6.274], [4.357, 8.698, 14.145], [5.71, 4.23, 5.5], [5.738, 3.947, 8.764], [7.705, 8.422, 11.815], [8.469, 5.632, 10.541], [9.355, 2.588, 13.079], [0.215, 6.984, 10.062], [1.685, 7.072, 7.601], [0.053, 6.23, 5.863], [9.991, 10.393, 5.99], [1.025, 9.971, 6.215], [4.838, 5.25, 16.155], [6.66, 10.376, 8.451], [6.28, 5.552, 6.287], [3.852, 8.416, 7.255], [5.303, 1.534, 5.199], [3.381, 3.003, 6.047], [5.571, 2.79, 7.626], [1.128, 8.597, 5.387], [10.079, 7.018, 15.248], [5.718, 0.02, 5.646], [2.946, 6.941, 5.296], [1.4, 7.909, 16.984], [8.19, 9.734, 18.029], [6.486, 9.238, 22.107], [4.338, 7.858, 17.45], [10.368, 5.896, 17.8], [6.483, 3.991, 22.109], [6.517, 5.597, 18.175], [8.236, 3.665, 23.92], [8.236, 8.917, 23.92], [4.734, 5.106, 22.402], [4.63, 7.874, 20.087], [1.463, 7.855, 19.797], [9.888, 1.496, 19.823], [9.984, 9.24, 22.104], [1.242, 1.223, 23.867], [8.234, 10.354, 22.394], [4.706, 6.49, 11.997], [3.02, 1.417, 19.708], [8.155, 2.829, 16.499], [9.988, 1.265, 21.913], [4.736, 1.223, 23.867], [2.982, 3.992, 22.11], [7.4, 4.527, 15.596], [6.821, 8.204, 18.656], [4.736, 10.353, 22.395], [4.666, 0.091, 20.317], [1.233, 3.663, 23.927], [6.329, 0.164, 18.301], [9.636, 8.352, 18.798], [6.485, 6.516, 21.918], [2.984, 7.769, 23.499], [8.297, 5.887, 20.231], [2.984, 2.516, 23.494], [3.466, 6.734, 16.125], [9.985, 2.519, 23.495], [3.007, 5.563, 18.109], [1.059, 9.379, 18.544], [1.23, 8.916, 23.921], [1.235, 5.104, 22.402], [10.11, 6.659, 19.756], [1.222, 5.341, 20.204], [2.987, 1.269, 21.907], [3.795, 2.926, 14.371], [3.045, 6.59, 19.836], [4.73, 3.663, 23.923], [6.407, 6.647, 19.853], [4.864, 9.339, 18.708], [9.988, 3.988, 22.108], [8.228, 1.226, 23.864], [4.187, 8.294, 12.585], [1.241, 6.476, 23.871], [1.234, 10.356, 22.394], [6.656, 2.77, 17.821], [2.989, 6.519, 21.915], [2.983, 9.244, 22.112], [9.984, 6.515, 21.917], [8.237, 6.475, 23.873], [4.777, 2.546, 19.841], [6.585, 1.627, 19.726], [6.483, 1.266, 21.908], [4.736, 8.913, 23.92], [6.486, 7.767, 23.499], [8.229, 0.063, 20.138], [8.078, 0.758, 16.497], [9.985, 7.771, 23.496], [4.763, 5.325, 20.225], [7.819, 8.688, 16.251], [6.483, 2.518, 23.492], [8.237, 5.105, 22.4], [4.735, 6.473, 23.877], [10.083, 0.26, 18.183], [1.161, 2.549, 19.79], [6.554, 7.328, 11.916], [2.976, 10.272, 18.366], [9.868, 3.056, 17.477], [1.26, 3.932, 18.097], [1.667, 5.555, 15.825], [2.982, 2.702, 18.004], [8.062, 10.258, 14.563], [2.888, 8.282, 14.819], [8.302, 2.635, 19.957], [1.488, 7.4, 12.285], [1.196, 0.06, 20.267], [3.652, 1.169, 13.03], [6.828, 6.721, 16.418], [5.539, 4.211, 14.301], [3.974, 5.63, 13.63], [8.713, 8.512, 13.115], [4.85, 4.059, 18.195], [0.196, 3.336, 13.52], [2.174, 4.241, 13.649], [8.353, 2.176, 14.346], [3.248, 5.668, 10.864], [0.601, 8.519, 13.906]]}, "structure_after_r2SCAN": {"cell_angstrom": [10.5, 10.5, 29.0], "elements": "O Si O Si O O O O O O Si O Si O O O O Si O Si O O O Si O O Si O O O O Si Si Si O O Si O Si O O O O O O O Si Si Si O Si O Si Si O Si O O O O Si O Si Si O O O O O O Si O O Hf O O O O O O O Hf O O Hf O O Hf Hf Hf Hf O O O O O Hf O O O O O Hf O Hf Hf Hf O Hf O Hf Hf O O O Hf O Hf Hf O O O O Hf O O O O O O Hf O O Hf O O Hf O O Hf Hf O O O O O O Ce O O Ce O O O O Y Ce Y O O Y O Y O O Ce", "tags": "1000110001011011010110111001100111110001110011100010011110000100000001001121121222111222111222112121122121211221121121122122122221122211211222111111111111111111111111", "positions_angstrom": [[1.554, 3.765, 9.596], [8.499, 0.38, 6.296], [6.005, 5.307, 7.888], [9.253, 5.872, 6.831], [8.534, 3.522, 11.861], [6.242, 4.908, 11.964], [2.183, 1.842, 8.077], [8.112, 10.235, 7.739], [0.698, 2.908, 6.156], [6.853, 1.056, 9.576], [9.8, 2.844, 7.003], [8.508, 8.3, 10.327], [1.048, 2.261, 9.133], [5.594, 0.103, 7.27], [2.923, 3.146, 11.679], [9.84, 1.23, 12.28], [1.512, 9.627, 7.745], [6.108, 0.136, 10.721], [10.091, 1.973, 8.34], [9.175, 6.955, 9.718], [4.29, 4.003, 9.464], [7.318, 10.379, 5.284], [6.948, 3.741, 9.771], [2.98, 4.104, 10.386], [4.89, 0.889, 11.345], [7.854, 5.862, 5.999], [1.434, 7.113, 5.982], [5.049, 10.482, 14.155], [2.515, 8.309, 9.778], [1.994, 0.681, 5.716], [9.397, 4.352, 7.37], [1.265, 8.02, 10.828], [0.648, 6.742, 16.142], [0.679, 0.485, 11.684], [1.785, 0.319, 12.848], [5.956, 9.382, 9.588], [5.011, 2.874, 6.081], [5.503, 6.865, 5.781], [4.252, 7.87, 5.789], [7.153, 10.052, 11.854], [10.31, 10.205, 14.723], [1.132, 1.272, 10.38], [9.069, 6.907, 8.094], [4.816, 9.271, 5.073], [0.465, 9.416, 11.242], [5.523, 7.907, 14.942], [7.554, 4.512, 11.052], [2.5, 8.381, 8.137], [2.096, 2.129, 6.472], [8.59, 2.023, 6.274], [4.609, 8.947, 14.01], [5.71, 4.23, 5.5], [5.738, 3.947, 8.764], [7.817, 8.526, 11.785], [8.468, 5.704, 10.451], [9.527, 2.763, 12.901], [0.243, 7.014, 10.1], [1.685, 7.072, 7.601], [0.053, 6.23, 5.863], [9.991, 10.393, 5.99], [1.025, 9.971, 6.215], [5.184, 5.471, 15.866], [6.66, 10.376, 8.451], [6.28, 5.552, 6.287], [3.852, 8.416, 7.255], [5.303, 1.534, 5.199], [3.381, 3.003, 6.047], [5.571, 2.79, 7.626], [1.128, 8.597, 5.387], [9.987, 7.062, 15.09], [5.718, 0.02, 5.646], [2.946, 6.941, 5.296], [1.432, 8.129, 16.509], [8.481, 9.939, 17.733], [6.821, 9.486, 21.684], [4.125, 7.979, 17.491], [10.606, 5.99, 17.479], [6.819, 4.239, 21.686], [6.935, 5.855, 17.71], [8.572, 3.913, 23.497], [8.571, 9.164, 23.497], [5.069, 5.353, 21.979], [5.018, 8.131, 19.842], [1.777, 8.078, 19.375], [10.187, 1.754, 19.376], [10.32, 9.487, 21.681], [1.578, 1.471, 23.444], [8.57, 10.602, 21.971], [4.809, 6.673, 11.851], [3.329, 1.638, 19.301], [8.473, 3.01, 16.248], [10.323, 1.512, 21.49], [5.072, 1.471, 23.444], [3.317, 4.24, 21.686], [7.753, 4.738, 15.229], [7.073, 8.452, 18.285], [5.071, 10.601, 21.972], [4.98, 0.331, 19.906], [1.568, 3.911, 23.504], [6.602, 0.372, 17.919], [9.906, 8.529, 18.436], [6.82, 6.763, 21.494], [3.32, 8.017, 23.076], [8.623, 6.085, 19.833], [3.319, 2.764, 23.071], [3.737, 6.874, 15.87], [10.32, 2.766, 23.072], [3.25, 5.675, 17.684], [1.383, 9.609, 18.147], [1.566, 9.164, 23.498], [1.57, 5.351, 21.979], [10.441, 6.871, 19.392], [1.58, 5.573, 19.781], [3.322, 1.517, 21.484], [3.889, 3.228, 14.141], [3.424, 6.896, 19.353], [5.066, 3.911, 23.5], [6.755, 6.86, 19.434], [5.154, 9.529, 18.391], [10.323, 4.236, 21.685], [8.563, 1.474, 23.441], [4.425, 8.499, 12.445], [1.576, 6.723, 23.448], [1.569, 10.603, 21.971], [6.909, 2.992, 17.416], [3.325, 6.767, 21.492], [3.318, 9.491, 21.689], [10.32, 6.763, 21.494], [8.572, 6.723, 23.45], [5.082, 2.786, 19.476], [6.856, 1.831, 19.347], [6.818, 1.513, 21.485], [5.071, 9.16, 23.497], [6.821, 8.015, 23.076], [8.544, 0.298, 19.724], [8.372, 0.983, 16.244], [10.32, 8.019, 23.073], [5.101, 5.582, 19.75], [8.062, 8.933, 15.917], [6.818, 2.766, 23.069], [8.572, 5.353, 21.977], [5.07, 6.72, 23.454], [10.398, 0.435, 17.796], [1.49, 2.773, 19.444], [6.713, 7.396, 12.008], [3.274, 10.527, 17.964], [10.14, 3.141, 17.313], [1.59, 4.133, 17.795], [1.85, 5.836, 15.391], [3.302, 2.906, 17.624], [8.236, 10.476, 14.326], [3.133, 8.546, 14.651], [8.562, 2.844, 19.568], [1.622, 7.414, 12.293], [1.516, 0.288, 19.845], [3.7, 1.393, 12.982], [7.47, 6.812, 15.908], [5.693, 4.343, 14.101], [4.193, 5.937, 13.529], [8.853, 8.669, 13.04], [5.165, 4.295, 17.848], [0.344, 3.571, 13.276], [2.3, 4.623, 13.239], [8.548, 2.373, 14.168], [3.168, 5.581, 11.058], [0.85, 8.701, 13.915]]}, "run_times": ["melt and quench of 2 cells with the learned potential PET-MAD, 64 runs (166 atoms): 2,122 to 6,489 s each on 4 vCPUs (AMD EPYC, Intel Xeon).", "r²SCAN relaxation, 128 runs (166 atoms): 437 to 18,633 s each on 16 vCPUs (AMD EPYC, Intel Xeon).", "HSE06 single point, 4 runs (166 atoms): 492 to 839 s each on 16 vCPUs (AMD EPYC)."]}